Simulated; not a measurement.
{"formula": "MnCu5Al2", "space_group": "P4/mmm", "property": "altermagnetism and spin splitting", "method": {"name": "r²SCAN", "program": "dft", "known_error": "Its classing of a given order agreed with a second analysis for all 137 antiferromagnets in our tests, so it is as sure as the calculated order and structure."}, "notes": ["The remaining notes are on the crystal's structure and ground state.", "r²SCAN can give a metal moments that are too large, or that the real one lacks, and can choose the wrong order."], "caution": "The crystal's structure or ground state is in some doubt; see the notes after the results.", "structure": {"cell": {"a": 4.161, "c": 5.784}, "sites": [["Mn", "1a", 0, 0, 0], ["Cu", "1d", 0.5, 0.5, 0.5], ["Cu", "4i", 0, 0.5, 0.2555], ["Al", "1b", 0, 0, 0.5], ["Al", "1c", 0.5, 0.5, 0]], "relaxed_in": "r²SCAN", "starting_structure": "a calculated one from the Open Quantum Materials Database"}, "values": {"is_altermagnet": false, "largest_spin_moment_within_a_sphere_μB": 3.73}, "ground_state": {"method": "r²SCAN", "program": "dft", "energy_above_hull_meV_per_atom": 24, "magnetic_order": "antiferromagnetic"}, "notes_on_the_results": {"notes": ["In the calculated order, spins are parallel out to 4.16 Å, and opposed in all of the Mn–Mn pairs at 5.78 Å and in none at 5.89 Å. The real crystal's pattern can be another.", "It isn't an altermagnet, since a translation takes one spin's atoms to the other's, which makes the two spins' bands the same at every k-point. None of the orders that were searched is one.", "The remaining notes are on the crystal's structure and ground state.", "Against the structure on which the magnetic orders were first compared, the lowest one's relaxation strains the crystal by up to 1.2%."]}}